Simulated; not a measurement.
{"subject": "A step of wet etching: the Si–H bond of SiF₃–H, attacked in water by HF with H₃O⁺, with 3 further water molecules", "context": "The molecule can be a dissolved product of etching. The etchant is met in acidified HF. Clusters and etchants are crossed systematically, so this needn't be a workable etch, and one step's rate isn't a film's etch rate.", "cluster_smiles": "F[Si:1](F)(F)[H:2]", "etchant_smiles": "[FH:3].[OH3+]", "numbered_atoms": "1 is the centre, 2 leaves it, and 3 or an atom like it attacks. Protons on N, O, S and halogens are free to move, so the names are of the starting forms.", "total_charge": 1, "method": {"search": "A learned potential (OrbMol-v2), with a correction for the solvent that we fitted to DFT, searched at random for the complexes, intermediates and saddles, with protons passing directly or by way of the other molecules. It kept only paths on which the named etchant breaks the named bond, though a water may bind the centre too, and which leave the cluster's other bonds whole. So an attack by another of the molecules, on another bond or on a capping group may be faster. Most of that search ran on a quicker network that we taught to copy the potential, which then refined the lowest. All structures are closed shells, so no path by way of radicals, or of the solid's own electrons and holes, was searched.", "structures_and_vibrations": "B3LYP-D4 in PySCF, in a C-PCM continuum of water with SMD's radii (but at least 2 Å for metals), then converged the lowest candidates, followed each saddle downhill to both its ends by relaxations in short steps, and gave the vibrations, by differences of its forces. Its basis is def2-SVP on H to F, and def2-TZVP on heavier atoms without the main groups' f functions, with diffuse functions on N, chalcogens and halogens. Every structure, vibration and energy here is from DFT or beyond. ", "energies": "Final energies are single points by PySCF, in the def2-TZVPD basis with density fitting, in SMD's continuum of water at 25 °C, with SMD18's radii for Br and I and at least 2 Å for each metal. Elements past Kr have def2's scalar-relativistic core potentials, and there is no other relativity, no spin–orbit coupling and no counterpoise correction. The second continuum is C-PCM, with 1.2 times the van der Waals radii (1.32 Å for H, and at least 2.4 Å for metals) and no surface tensions. The values in a vacuum are on the same structures. There most ions with two or more negative charges don't bind their last electrons, which only the basis holds in. CCSD(T) is a composite estimate of its basis limit in a vacuum, with ωB97M-V's solvation energy added: Hartree–Fock in quadruple zeta, MP2's correlation extrapolated from triple and quadruple zeta (both by PySCF), and Psi4's DLPNO-CCSD(T) less its local MP2 in triple zeta, with its normal cut-offs, but for a tight one on pairs and looser ones on triples. The bases are jun-cc-pV(n+d)Z for H, B to F and Al to Cl, cc-pwCVnZ for the d block, and aug-cc-pwCVnZ less its highest diffuse shell for the heavier p block, with core potentials from Cu on. The d block's outer cores and the heavier p block's d shells are correlated, and other cores are frozen. On 14 small reactions of ours, the local approximation was 0.014 eV (0.6% of their mean size) from canonical CCSD(T) on average, and at most 0.04 eV (3%), and bound every complex a little too weakly.", "charges_and_bond_orders": "Charges, Wiberg's bond orders (both in intrinsic atomic orbitals) and frontier levels are ωB97M-V's in SMD. Atoms are numbered by their lines in that point's own structure, and angles are in degrees.", "free_energies": "A free energy adds to each method's energy the zero-point and thermal terms of a rigid rotor and harmonic oscillator, with Grimme's free-rotor entropy for soft modes, at 1 mol/L. Each state is the lowest arrangement that was found for it, with no symmetry number or entropy of conformers, so values are for one bond. Changes of conformer and of hydrogen bonds, the moves of protons away from an intermediate's centre or within the reactants' and products' complexes, and a metal's uptake of water are all taken to be fast.", "barriers_and_rates": "The barrier is the largest rise in free energy along the path, from the separate reactants, their complex, or any intermediate that is reached before that rise's top. B3LYP-D4, with estimated thermal terms, judges which minima off the path are so reached. But where such a minimum seemed deep enough to raise the barrier, and its way in lay within about 30 kJ/mol of that top, ωB97M-V at 25 °C settles it for all methods. Every method's barrier is along the path that is lowest by ωB97M-V, which needn't be its own lowest. Rates are Eyring's, with no tunnelling or recrossing. The continuum is that of pure water at 25 °C at every temperature, which is a rough stand-in for a hot or concentrated bath, and its own entropy is counted in the energy. Bringing molecules together costs a gas's entropy here, so a barrier from the separate reactants probably grows too fast with temperature, by roughly 15 kJ/mol in 100 K, and these rates give no reliable activation energy."}, "known_errors": "These calculations missed their check against measurements, in every method. On 31 measured rates of molecules in water, ωB97M-V's barriers are 13 kJ/mol (17%) off on average, which is over a hundredfold in rate. It orders 49 of 53 clearly different pairs of molecules' rates rightly, but its differences are about as far off as the measured ones are large. Against 19 etch rates of Si, Ge and their compounds, each taken as one site's barrier, it's 27 kJ/mol (30%) off, and orders only 16 of 21 clear pairs rightly, so it doesn't predict selectivities. Its 22 activation energies are 30 kJ/mol (51%) too low on average. No molecule tested an oxidation, fluoride's attack on Si, or any bond of Si or Ge but Si–O, and nothing tested HfO₂, ZrO₂, a low-k film or any III–V compound but AlN. For Si–Si and Si–H bonds, ωB97M-V's barriers are 4 kJ/mol (5%) off on average against five etch rates of silicon, in baths with no oxidant. In our own tests, three new searches in place of the one, with an earlier and less thorough way of following them up, moved 102 barriers by 4 kJ/mol (6%) on average, 13 of them by over 10, and by at most 26. Converging and vibrating the structures again in a triple-zeta basis on every atom moved 21 smaller cases' barriers by 1.2 kJ/mol (1.4%) on average, and by at most 4. The forces leave out the grid's response. Adding it, on a finer grid, moved 34 structures' free energies by 0.3 kJ/mol on average (0.4% of a typical barrier), and by at most 3.", "separate_reactants": {"about": "The zero of every level is the cluster alone at 1 mol/L, and the etchant together with its waters at 1 mol/L, each in the continuum. That leaves out the coming together of HF and H₃O⁺ from a dilute bath, whose free energy is +21 kJ/mol by ωB97M-V at 1 mol/L, from three waters round each.", "cluster": {"centre": "Si2", "centre's_charge": 1.9, "centre's_neighbours": [{"atoms": "Si2–H5", "group": "H, which leaves", "length_ang": 1.453, "bond_order": 0.87, "charge": -0.18}, {"atoms": "Si2–F1", "group": "F", "length_ang": 1.59, "bond_order": 0.66, "charge": -0.57, "hydrogen_bonds_accepted": 0, "angle_from_the_leaving_atom": 112}, {"atoms": "Si2–F3", "group": "F", "length_ang": 1.59, "bond_order": 0.66, "charge": -0.57, "hydrogen_bonds_accepted": 0, "angle_from_the_leaving_atom": 112}, {"atoms": "Si2–F4", "group": "F", "length_ang": 1.59, "bond_order": 0.66, "charge": -0.57, "hydrogen_bonds_accepted": 0, "angle_from_the_leaving_atom": 112}], "highest_filled_eV": -13.462, "lowest_empty_eV": 1.014}, "etchant_with_its_waters": {"molecules": "HF + H₃O⁺ + 3 H₂O", "highest_filled_eV": -12.274, "imaginary_modes_counted_as_real_per_cm": ["30i"]}}, "mechanism": "associative: the centre takes a new group, and the bond breaks afterwards", "lowest_path_found": [{"point": "the reactants' complex", "molecules": "SiHF₃ + HF + H₃O⁺ + 3 H₂O", "free_energy_at_25_C_kJ_per_mol": {"ωB97M-V": 28.2, "PBE0-D3(BJ)": 31.5, "r²SCAN-D4": 26.7, "LC-ωPBE-D3(BJ)": 31.9, "CCSD(T)": 31.1, "ωB97M-V in C-PCM": 35.6}, "energy_without_thermal_terms_by_ωB97M-V_kJ_per_mol": -22.4, "centre": "Si2", "centre's_charge": 1.86, "centre's_neighbours": [{"atoms": "Si2–H5", "group": "H, which leaves", "length_ang": 1.449, "bond_order": 0.87, "charge": -0.18}, {"atoms": "Si2–F1", "group": "F", "length_ang": 1.592, "bond_order": 0.66, "charge": -0.57, "hydrogen_bonds_accepted": 0, "angle_from_the_leaving_atom": 115}, {"atoms": "Si2–F3", "group": "F", "length_ang": 1.591, "bond_order": 0.65, "charge": -0.57, "hydrogen_bonds_accepted": 0, "angle_from_the_leaving_atom": 115}, {"atoms": "Si2–F4", "group": "F", "length_ang": 1.6, "bond_order": 0.64, "charge": -0.58, "hydrogen_bonds_accepted": 0, "angle_from_the_leaving_atom": 109}]}, {"point": "saddle 1", "what": "Between the two ends of its descents, Si2–F6 forms, Si2–O9 forms and H12 moves from F6 to O7.", "unstable_mode_per_cm": "114i", "that_mode_mostly_changes": ["Si2–F6", "F6–H12"], "free_energy_at_25_C_kJ_per_mol": {"ωB97M-V": 60.5, "PBE0-D3(BJ)": 72.5, "r²SCAN-D4": 63.3, "LC-ωPBE-D3(BJ)": 64.9, "CCSD(T)": 72.7, "ωB97M-V in C-PCM": 84.3}, "energy_without_thermal_terms_by_ωB97M-V_kJ_per_mol": 5.1, "centre": "Si2", "centre's_charge": 1.77, "centre's_neighbours": [{"atoms": "Si2–H5", "group": "H, which leaves", "length_ang": 1.46, "bond_order": 0.82, "charge": -0.24}, {"atoms": "Si2–F1", "group": "F", "length_ang": 1.634, "bond_order": 0.59, "charge": -0.6, "hydrogen_bonds_accepted": 0, "angle_from_the_leaving_atom": 150}, {"atoms": "Si2–F3", "group": "F", "length_ang": 1.636, "bond_order": 0.58, "charge": -0.61, "hydrogen_bonds_accepted": 0, "angle_from_the_leaving_atom": 105}, {"atoms": "Si2–F4", "group": "F", "length_ang": 1.652, "bond_order": 0.56, "charge": -0.62, "hydrogen_bonds_accepted": 0, "angle_from_the_leaving_atom": 97}, {"atoms": "Si2–F6", "group": "F", "length_ang": 2.343, "bond_order": 0.15, "charge": -0.54, "hydrogen_bonds_accepted": 2, "angle_from_the_leaving_atom": 75}, {"atoms": "Si2–O9", "group": "OH₂", "length_ang": 2.026, "bond_order": 0.32, "charge": -0.68, "hydrogen_bonds_accepted": 0, "angle_from_the_leaving_atom": 82}], "other_changing_bonds": [{"atoms": "F6–H12", "length_ang": 1.202, "bond_order": 0.35}, {"atoms": "O7–H12", "length_ang": 1.15, "bond_order": 0.47}], "other_imaginary_modes_counted_as_real_per_cm": ["40i"]}, {"point": "intermediate 1", "what": "an adduct", "molecules": "SiH₃OF₄⁻ + 2 H₃O⁺ + H₂O", "free_energy_at_25_C_kJ_per_mol": {"ωB97M-V": 47.8, "PBE0-D3(BJ)": 62.3, "r²SCAN-D4": 51.8, "LC-ωPBE-D3(BJ)": 56.4, "CCSD(T)": 57.8, "ωB97M-V in C-PCM": 76.4}, "energy_without_thermal_terms_by_ωB97M-V_kJ_per_mol": -28.6, "centre": "Si2", "centre's_charge": 1.75, "centre's_neighbours": [{"atoms": "Si2–H5", "group": "H, which leaves", "length_ang": 1.479, "bond_order": 0.8, "charge": -0.28}, {"atoms": "Si2–F1", "group": "F", "length_ang": 1.76, "bond_order": 0.44, "charge": -0.59, "hydrogen_bonds_accepted": 1, "angle_from_the_leaving_atom": 89}, {"atoms": "Si2–F3", "group": "F", "length_ang": 1.718, "bond_order": 0.48, "charge": -0.58, "hydrogen_bonds_accepted": 1, "angle_from_the_leaving_atom": 96}, {"atoms": "Si2–F4", "group": "F", "length_ang": 1.685, "bond_order": 0.52, "charge": -0.65, "hydrogen_bonds_accepted": 0, "angle_from_the_leaving_atom": 93}, {"atoms": "Si2–F6", "group": "F", "length_ang": 1.697, "bond_order": 0.51, "charge": -0.61, "hydrogen_bonds_accepted": 1, "angle_from_the_leaving_atom": 170}, {"atoms": "Si2–O10", "group": "OH₂", "length_ang": 1.991, "bond_order": 0.34, "charge": -0.67, "hydrogen_bonds_accepted": 0, "angle_from_the_leaving_atom": 87}]}, {"point": "saddle 2", "what": "Between the two ends of its descents, Si2–H5 breaks and H12 moves from O7 to H5.", "unstable_mode_per_cm": "569i", "that_mode_mostly_changes": ["O7–H12", "H5–H12"], "free_energy_at_25_C_kJ_per_mol": {"ωB97M-V": 71.9, "PBE0-D3(BJ)": 79.5, "r²SCAN-D4": 60.8, "LC-ωPBE-D3(BJ)": 76.5, "CCSD(T)": 81.9, "ωB97M-V in C-PCM": 94.0}, "energy_without_thermal_terms_by_ωB97M-V_kJ_per_mol": 7.5, "centre": "Si2", "centre's_charge": 1.94, "centre's_neighbours": [{"atoms": "Si2–H5", "group": "H₂, which leaves", "length_ang": 1.637, "bond_order": 0.37, "charge": -0.22}, {"atoms": "Si2–F1", "group": "F", "length_ang": 1.695, "bond_order": 0.51, "charge": -0.57, "hydrogen_bonds_accepted": 1, "angle_from_the_leaving_atom": 173}, {"atoms": "Si2–F3", "group": "F", "length_ang": 1.664, "bond_order": 0.53, "charge": -0.63, "hydrogen_bonds_accepted": 0, "angle_from_the_leaving_atom": 83}, {"atoms": "Si2–F4", "group": "F", "length_ang": 1.656, "bond_order": 0.56, "charge": -0.62, "hydrogen_bonds_accepted": 0, "angle_from_the_leaving_atom": 92}, {"atoms": "Si2–F6", "group": "F", "length_ang": 1.663, "bond_order": 0.53, "charge": -0.63, "hydrogen_bonds_accepted": 0, "angle_from_the_leaving_atom": 90}, {"atoms": "Si2–O10", "group": "OH₂", "length_ang": 1.891, "bond_order": 0.39, "charge": -0.68, "hydrogen_bonds_accepted": 0, "angle_from_the_leaving_atom": 83}], "other_changing_bonds": [{"atoms": "H5–H12", "length_ang": 0.938, "bond_order": 0.44}, {"atoms": "O7–H12", "length_ang": 1.305, "bond_order": 0.34}]}, {"point": "the products' complex", "molecules": "SiH₄O₂F₄ + H₃O⁺ + H₂ + H₂O", "free_energy_at_25_C_kJ_per_mol": {"ωB97M-V": -59.8, "PBE0-D3(BJ)": -35.1, "r²SCAN-D4": -56.0, "LC-ωPBE-D3(BJ)": -48.6, "CCSD(T)": -57.0, "ωB97M-V in C-PCM": -41.8}, "energy_without_thermal_terms_by_ωB97M-V_kJ_per_mol": -119.1, "centre": "Si2", "centre's_charge": 2.02, "centre's_neighbours": [{"atoms": "Si2–H5", "group": "H₂, which leaves", "length_ang": 4.0, "bond_order": 0, "charge": 0.01}, {"atoms": "Si2–F1", "group": "F", "length_ang": 1.655, "bond_order": 0.56, "charge": -0.62, "hydrogen_bonds_accepted": 0}, {"atoms": "Si2–F3", "group": "F", "length_ang": 1.655, "bond_order": 0.55, "charge": -0.63, "hydrogen_bonds_accepted": 0}, {"atoms": "Si2–F4", "group": "F", "length_ang": 1.656, "bond_order": 0.54, "charge": -0.63, "hydrogen_bonds_accepted": 0}, {"atoms": "Si2–F6", "group": "F", "length_ang": 1.696, "bond_order": 0.51, "charge": -0.57, "hydrogen_bonds_accepted": 1}, {"atoms": "Si2–O9", "group": "OH₂", "length_ang": 1.902, "bond_order": 0.38, "charge": -0.66, "hydrogen_bonds_accepted": 0}, {"atoms": "Si2–O10", "group": "OH₂", "length_ang": 1.879, "bond_order": 0.4, "charge": -0.68, "hydrogen_bonds_accepted": 0}]}], "barrier": {"at_25_C_kJ_per_mol": {"ωB97M-V": 71.9, "PBE0-D3(BJ)": 79.5, "r²SCAN-D4": 63.3, "LC-ωPBE-D3(BJ)": 76.5, "CCSD(T)": 81.9, "ωB97M-V in C-PCM": 94.0}, "range_over_the_methods_kJ_per_mol": 30.7, "that_range_as_percent_of_ωB97M-V's_barrier": 43, "by_ωB97M-V_it_runs": "from the separate reactants to saddle 2", "its_parts_by_ωB97M-V_kJ_per_mol": {"energy_in_a_vacuum": 87.2, "the_continuum": -79.7, "zero_point_energy": 12.2, "thermal_enthalpy": -0.3, "minus_T_times_entropy": 52.6}, "the_same_rise_by_the_structures'_B3LYP-D4_kJ_per_mol": 89.0}, "rates": [{"celsius": 25, "barrier_by_ωB97M-V_kJ_per_mol": 71.9, "log10_of_the_rate_per_second_with_1_mol_per_L_of_etchant_with_its_parts_together": {"ωB97M-V": 0.2, "PBE0-D3(BJ)": -1.1, "r²SCAN-D4": 1.7, "LC-ωPBE-D3(BJ)": -0.6, "CCSD(T)": -1.6, "ωB97M-V in C-PCM": -3.7}}, {"celsius": 80, "barrier_by_ωB97M-V_kJ_per_mol": 81.8, "log10_of_the_rate_per_second_with_1_mol_per_L_of_etchant_with_its_parts_together": {"ωB97M-V": 0.8, "PBE0-D3(BJ)": -0.4, "r²SCAN-D4": 2.2, "LC-ωPBE-D3(BJ)": 0.1, "CCSD(T)": -0.7, "ωB97M-V in C-PCM": -2.5}}], "another_path": {"mechanism": "associative: the centre takes a new group, and the bond breaks afterwards", "points": ["the reactants' complex", {"point": "saddle 3", "what": "Between the two ends of its descents, Si2–F6 forms and H11 moves from F6 to O10.", "unstable_mode_per_cm": "92i", "that_mode_mostly_changes": ["Si2–F6", "F6–H11", "O10–H11"], "free_energy_at_25_C_kJ_per_mol": {"ωB97M-V": 32.1, "PBE0-D3(BJ)": 34.9, "r²SCAN-D4": 28.3, "LC-ωPBE-D3(BJ)": 35.1, "CCSD(T)": 38.6, "ωB97M-V in C-PCM": 42.3}, "energy_without_thermal_terms_by_ωB97M-V_kJ_per_mol": -20.6, "centre": "Si2", "centre's_charge": 1.85, "centre's_neighbours": [{"atoms": "Si2–H5", "group": "H, which leaves", "length_ang": 1.449, "bond_order": 0.86, "charge": -0.19}, {"atoms": "Si2–F1", "group": "F", "length_ang": 1.595, "bond_order": 0.65, "charge": -0.57, "hydrogen_bonds_accepted": 0, "angle_from_the_leaving_atom": 117}, {"atoms": "Si2–F3", "group": "F", "length_ang": 1.595, "bond_order": 0.65, "charge": -0.57, "hydrogen_bonds_accepted": 0, "angle_from_the_leaving_atom": 117}, {"atoms": "Si2–F4", "group": "F", "length_ang": 1.611, "bond_order": 0.62, "charge": -0.59, "hydrogen_bonds_accepted": 0, "angle_from_the_leaving_atom": 106}, {"atoms": "Si2–F6", "group": "F", "length_ang": 2.474, "bond_order": 0.12, "charge": -0.57, "hydrogen_bonds_accepted": 2, "angle_from_the_leaving_atom": 73}], "other_changing_bonds": [{"atoms": "F6–H11", "length_ang": 1.17, "bond_order": 0.38}, {"atoms": "O10–H11", "length_ang": 1.178, "bond_order": 0.44}]}, {"point": "intermediate 2", "what": "an adduct", "molecules": "SiHF₄⁻ + 2 H₃O⁺ + 2 H₂O", "free_energy_at_25_C_kJ_per_mol": {"ωB97M-V": 27.2, "PBE0-D3(BJ)": 35.0, "r²SCAN-D4": 30.9, "LC-ωPBE-D3(BJ)": 35.1, "CCSD(T)": 34.0, "ωB97M-V in C-PCM": 60.7}, "energy_without_thermal_terms_by_ωB97M-V_kJ_per_mol": -49.8, "centre": "Si2", "centre's_charge": 1.81, "centre's_neighbours": [{"atoms": "Si2–H5", "group": "H, which leaves", "length_ang": 1.467, "bond_order": 0.84, "charge": -0.23}, {"atoms": "Si2–F1", "group": "F", "length_ang": 1.655, "bond_order": 0.57, "charge": -0.57, "hydrogen_bonds_accepted": 1, "angle_from_the_leaving_atom": 123}, {"atoms": "Si2–F3", "group": "F", "length_ang": 1.68, "bond_order": 0.53, "charge": -0.65, "hydrogen_bonds_accepted": 0, "angle_from_the_leaving_atom": 93}, {"atoms": "Si2–F4", "group": "F", "length_ang": 1.642, "bond_order": 0.59, "charge": -0.59, "hydrogen_bonds_accepted": 1, "angle_from_the_leaving_atom": 124}, {"atoms": "Si2–F6", "group": "F", "length_ang": 1.751, "bond_order": 0.46, "charge": -0.6, "hydrogen_bonds_accepted": 1, "angle_from_the_leaving_atom": 89}]}, {"point": "saddle 4", "what": "Between the two ends of its descents, Si2–H5 breaks and H18 moves from O9 to H5.", "unstable_mode_per_cm": "550i", "that_mode_mostly_changes": ["O9–H18", "Si2–H5"], "free_energy_at_25_C_kJ_per_mol": {"ωB97M-V": 73.3, "PBE0-D3(BJ)": 74.9, "r²SCAN-D4": 60.1, "LC-ωPBE-D3(BJ)": 79.9, "CCSD(T)": 76.2, "ωB97M-V in C-PCM": 86.7}, "energy_without_thermal_terms_by_ωB97M-V_kJ_per_mol": 16.9, "centre": "Si2", "centre's_charge": 2.06, "centre's_neighbours": [{"atoms": "Si2–H5", "group": "H₂, which leaves", "length_ang": 1.759, "bond_order": 0.29, "charge": -0.19}, {"atoms": "Si2–F1", "group": "F", "length_ang": 1.603, "bond_order": 0.63, "charge": -0.58, "hydrogen_bonds_accepted": 0, "angle_from_the_leaving_atom": 86}, {"atoms": "Si2–F3", "group": "F", "length_ang": 1.627, "bond_order": 0.61, "charge": -0.6, "hydrogen_bonds_accepted": 0, "angle_from_the_leaving_atom": 175}, {"atoms": "Si2–F4", "group": "F", "length_ang": 1.605, "bond_order": 0.63, "charge": -0.57, "hydrogen_bonds_accepted": 0, "angle_from_the_leaving_atom": 79}, {"atoms": "Si2–F6", "group": "F", "length_ang": 1.602, "bond_order": 0.63, "charge": -0.58, "hydrogen_bonds_accepted": 0, "angle_from_the_leaving_atom": 86}], "other_changing_bonds": [{"atoms": "H5–H18", "length_ang": 0.892, "bond_order": 0.55}, {"atoms": "O9–H18", "length_ang": 1.416, "bond_order": 0.26}]}, "the products' complex"], "barrier_at_25_C_kJ_per_mol": {"ωB97M-V": 73.3, "PBE0-D3(BJ)": 74.9, "r²SCAN-D4": 60.1, "LC-ωPBE-D3(BJ)": 79.9, "CCSD(T)": 76.2, "ωB97M-V in C-PCM": 86.7}}, "net_reaction": {"about": "That bond's reaction with the neutral reagent, between separate molecules in the continuum with no explicit water, each at 1 mol/L but for water, which is pure. Against eight measured equilibria, ωB97M-V's net reactions are 28 kJ/mol (109%) too favourable for the four in which HF replaces a borate's OH, and 6 (47%) off on average for the rest. Against the NBS tables (Wagman et al., J. Phys. Chem. Ref. Data 11, Suppl. 2, 1982), ωB97M-V in SMD hydrates a lone HF 14 kJ/mol (43%) too weakly, and a water 4 kJ/mol (16%) too strongly, which by itself makes the side with HF too high.", "smiles": "F + F[SiH](F)F >> F[Si](F)(F)F + [H][H]", "free_energy_at_25_C_kJ_per_mol": {"ωB97M-V": -96.7, "PBE0-D3(BJ)": -89.9, "r²SCAN-D4": -107.9, "LC-ωPBE-D3(BJ)": -90.4, "CCSD(T)": -99.8, "ωB97M-V in C-PCM": -102.1}, "energy_without_thermal_terms_by_ωB97M-V_kJ_per_mol": -92.7}, "starts_in_the_search": 8124, "series": ["Si–H, with F or SiH₃ on the centre, in which what changes is the number of SiH₃ groups on the centre", "Si–H, with F or GeH₃ on the centre, in which what changes is the number of GeH₃ groups on the centre", "Si–H, with H or F on the centre, in which what changes is the number of F groups on the centre", "Si–H, with OH or F on the centre, in which what changes is the number of F groups on the centre", "SiF₃–H with each etchant"], "structures_ang": {"the separate cluster": ["F 0.373 0.814 1.287", "Si -0.049 0.029 -0.030", "F 1.242 -0.058 -0.954", "F -0.407 -1.457 0.408", "H -1.159 0.673 -0.711"], "the reactants' complex": ["F 2.174 -1.851 -1.444", "Si 0.714 -1.646 -2.043", "F 0.207 -0.191 -1.645", "F 0.937 -1.572 -3.626", "H -0.221 -2.716 -1.755", "F 0.277 -1.831 0.638", "O 0.658 2.181 0.564", "O -2.191 -0.782 0.605", "O -1.865 1.646 0.277", "O 1.618 -0.138 1.618", "H 0.896 -1.083 1.081", "H -0.875 1.875 0.366", "H 1.086 2.396 -0.282", "H 0.803 2.959 1.130", "H -1.312 -1.225 0.668", "H -2.647 -0.967 1.442", "H -2.005 0.585 0.423", "H -2.142 1.875 -0.629", "H 1.334 0.734 1.237", "H 2.552 -0.249 1.375"], "saddle 1": ["F 1.415 -1.578 1.037", "Si 0.952 -0.083 1.504", "F 0.821 -0.314 3.118", "F 2.480 0.542 1.460", "H 0.237 1.165 1.246", "F 0.969 0.142 -0.828", "O 2.308 -1.331 -2.082", "O -1.272 0.870 -1.706", "O -0.889 -0.871 1.195", "O -2.510 1.926 0.199", "H -0.363 0.552 -1.373", "H 1.662 -0.612 -1.457", "H -1.911 2.028 0.958", "H 3.190 -0.939 -2.228", "H -1.806 1.285 -0.895", "H -1.760 0.090 -2.030", "H -1.648 -0.317 1.448", "H -1.082 -1.779 1.488", "H -3.244 1.378 0.525", "H 2.452 -2.156 -1.581"], "intermediate 1": ["F 1.655 0.350 0.023", "Si 0.517 1.496 0.721", "F -0.209 1.733 -0.818", "F -0.581 2.512 1.496", "H 1.540 2.557 0.588", "F -0.474 0.167 1.082", "O -1.251 -1.782 -0.588", "O -1.607 0.141 -2.216", "O 1.270 -1.891 -1.021", "O 1.349 1.068 2.479", "H -1.182 -1.240 0.230", "H -1.865 -2.516 -0.415", "H 0.265 -2.030 -0.887", "H -1.588 -0.711 -1.635", "H -2.530 0.450 -2.290", "H -1.081 0.832 -1.696", "H 1.480 -0.990 -0.584", "H 1.749 -2.590 -0.537", "H 0.781 0.623 3.133", "H 1.761 1.822 2.936"], "saddle 2": ["F 0.878 0.600 -1.632", "Si -0.662 0.556 -0.924", "F -0.965 2.150 -1.296", "F -1.412 -0.029 -2.279", "H -2.083 0.671 -0.121", "F -0.403 -0.952 -0.271", "O -3.508 -1.039 0.097", "O 2.034 -0.205 1.817", "O 2.955 -0.458 -0.534", "O 0.036 1.213 0.707", "H 2.605 0.266 2.448", "H -2.630 -0.091 -0.081", "H 3.082 -1.391 -0.795", "H -4.336 -0.758 -0.335", "H -3.221 -1.840 -0.378", "H 1.763 -1.028 2.262", "H 2.661 -0.426 0.461", "H 2.185 -0.087 -1.061", "H 0.747 0.693 1.180", "H 0.273 2.156 0.736"], "the products' complex": ["F 1.989 0.788 1.518", "Si 0.558 0.374 0.798", "F -0.370 1.180 1.907", "F 1.262 -0.665 -0.283", "H 0.476 -0.319 4.737", "F 0.604 1.684 -0.277", "O -1.079 -0.706 -2.589", "O 0.196 1.474 -2.813", "O 0.399 -1.133 1.949", "O -1.069 -0.187 0.044", "H -1.952 -0.736 -3.016", "H 1.029 1.386 -3.314", "H -1.098 -0.441 -0.923", "H -0.612 -1.513 -2.869", "H -0.310 0.569 -2.839", "H 0.033 -0.934 4.828", "H 0.424 1.634 -1.848", "H 1.059 -1.840 1.837", "H -1.859 0.341 0.247", "H 0.318 -0.955 2.906"], "saddle 3": ["F 2.173 -1.867 -1.400", "Si 0.700 -1.683 -1.983", "F 0.194 -0.194 -1.715", "F 0.961 -1.674 -3.572", "H -0.247 -2.754 -1.742", "F 0.262 -1.745 0.451", "O 0.670 2.178 0.613", "O -2.175 -0.769 0.620", "O -1.874 1.638 0.282", "O 1.562 -0.144 1.574", "H 0.929 -0.963 1.011", "H -0.893 1.871 0.383", "H 1.110 2.418 -0.221", "H 0.811 2.935 1.207", "H -1.281 -1.202 0.604", "H -2.553 -0.954 1.495", "H -2.011 0.555 0.438", "H -2.134 1.860 -0.630", "H 1.293 0.755 1.223", "H 2.504 -0.260 1.363"], "intermediate 2": ["F -2.128 0.402 -0.226", "Si -2.175 -1.026 -1.062", "F -3.521 -1.518 -0.186", "F -1.251 -2.192 -0.368", "H -2.870 -1.182 -2.345", "F -0.761 -0.490 -1.944", "O 1.593 -0.184 -0.975", "O 1.550 2.241 0.036", "O -0.185 1.023 1.549", "O 0.900 -1.318 1.281", "H 0.469 1.603 1.026", "H 0.699 -0.281 -1.433", "H 1.668 0.785 -0.694", "H 1.494 -0.705 -0.114", "H 1.223 2.967 -0.524", "H 2.362 2.570 0.457", "H 0.237 0.095 1.586", "H -0.986 0.923 0.978", "H 1.466 -1.752 1.941", "H 0.217 -1.964 1.018"], "saddle 4": ["F -0.586 -0.962 -1.910", "Si 0.475 0.119 -2.435", "F 1.528 -0.950 -3.064", "F 0.158 0.886 -3.808", "H -0.673 1.332 -1.883", "F 1.499 0.786 -1.399", "O 1.195 1.178 1.722", "O -1.646 -1.384 0.834", "O -1.241 1.343 0.350", "O 0.875 -1.295 1.190", "H 1.974 1.586 1.307", "H 1.244 1.409 2.665", "H -0.401 1.435 0.858", "H 1.065 -0.313 1.447", "H -1.902 -1.875 0.035", "H -2.185 -1.744 1.557", "H -1.545 0.428 0.552", "H -0.855 1.294 -1.011", "H -0.147 -1.401 1.074", "H 1.168 -1.872 1.919"]}, "run_times": ["search by a learned potential (OrbMol-v2) plus a model of solvation, 2 runs (15 to 20 atoms): 392 to 1,387 s each on 16 vCPUs (AMD EPYC).", "convergence of saddles, with the descents to their ends, by B3LYP-D4 in C-PCM water, in PySCF, 4 runs (20 atoms): 389 to 3,004 s each on 8 vCPUs (AMD EPYC).", "relaxation of the lowest candidates by B3LYP-D4 in C-PCM water, in PySCF, 4 runs (20 atoms): 264 to 457 s each on 8 vCPUs (AMD EPYC).", "vibrations by B3LYP-D4 in C-PCM water, in PySCF, 8 runs (20 atoms): 304 to 500 s each on 16 vCPUs (AMD EPYC, Intel Xeon).", "def2-TZVPD single points in PySCF, in four functionals in SMD water, and in ωB97M-V also in C-PCM and a vacuum, 14 runs (2 to 20 atoms): 5 to 524 s each on 4 vCPUs (AMD EPYC, Intel Xeon).", "search by a learned potential (OrbMol-v2) plus a model of solvation, 4 runs (2 to 5 atoms): 11 to 22 s each on 4 vCPUs (AMD EPYC, Intel Xeon).", "relaxation of the lowest candidates by B3LYP-D4 in C-PCM water, in PySCF, 5 runs (2 to 15 atoms): 12 to 165 s each on 4 vCPUs (AMD EPYC, Intel Xeon).", "vibrations by B3LYP-D4 in C-PCM water, in PySCF, 5 runs (2 to 15 atoms): 4 to 311 s each on 4 vCPUs (AMD EPYC)."]}